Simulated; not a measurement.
{"material": "rutile TiO₂ with 1 Ga for Ti and 1 P for Ti in 16 formula units, in the lowest arrangement found, stress-free", "wanted": "its energy against competing phases", "series": ["rutile TiO₂ with 1 M for Ti and 1 P for Ti in 16 formula units, in the lowest arrangement found, stress-free: M changes", "rutile TiO₂ with 1 Ga for Ti in 16 formula units, made neutral, in the lowest arrangement found, stress-free: what makes it neutral changes", "rutile TiO₂ with 1 Ga for Ti and 1 M for Ti in 16 formula units, in the lowest arrangement found, stress-free: M changes", "rutile TiO₂ with n times 1 Ga for Ti and 1 P for Ti, in the lowest arrangement found, stress-free: the share changes"], "method": "Plane-wave PAW DFT in VASP 6.6.1 (a patched build, r10), at 0 K and without spin, in a neutral periodic cell, Ti₁₄GaPO₃₂. It has a cutoff of 600 eV, mostly the GW potentials, a correction for Pulay stress, and 8 k-points, moved a quarter of a step off Γ. The learned potential PET-MAD relaxed all 6 distinct arrangements of the added and missing atoms. It then searched for distortions from 190 shaken starts, and PBEsol relaxed its lowest 3 minima and went on from the lowest. The arrangements had two searches, of which the second and longer favoured symmetric ones, and replaced the first only if PBEsol put it 3 meV per formula unit lower. Each functional relaxed the atoms and the lattice itself, and went on downhill wherever a vibration at Γ was unstable, alone or with a strain, whose stiffness was taken from the learned potential. So only distortions with this cell's period were tried. Each other phase has its own search and relaxations, in a cell and on a k-mesh of its own. The α-PbO₂-type cell had no test of its vibrations in DFT. HSE06's energies are for the r²SCAN+rVV10 structures, as PBEsol's on a fine k-mesh plus the hybrid's change from it on a coarse one.", "definitions": "A formula unit is that of the undoped host, TiO₂, with its share of any added or missing atoms. Energies have no zero-point or thermal part, and no surfaces. A cell's framework is the bonds of the cations on Ti's sites, up to 1.3 times each one's mean length. The cell counts as its phase while it keeps most of the ideal framework's bonds, gains few others, and keeps roughly its shape, so it may be tilted, distorted, or rebuilt around a dopant. Coordinations are Hoppe's effective ones.", "known_errors": ["Against measurements, where the first method is judged by marks that were set beforehand.", "The enthalpy from undoped rutile to anatase, brookite and α-PbO₂-type TiO₂, in r²SCAN+rVV10, PBEsol, the LDA and HSE06: 3 changes are off by 169%, 287%, 240% and 305% of their mean size (mark 50%); the sign is right in 0, 0, 0 and 0 of 3 (mark 100%). That misses.", "Every method here puts undoped anatase, brookite and α-PbO₂-type TiO₂ below rutile, though all three are measured to lie above it.", "In four cases, finer k-meshes moved these energies by up to 1.5 meV per formula unit (6% of that difference), and HSE06's by up to 4 meV (1% of that one).", "A doped cell is one arrangement, and not an average over them. So the arrangement, and the cell's shape, can decide the sign of a change, and of a trend with the share.", "The learned potential slightly favours polar forms. Of the first 135 cells that were searched again from another seed, two ended lower, by 1 and 4 meV per formula unit. "], "the anatase phase's energy over the rutile one's, in meV per formula unit": {"r²SCAN+rVV10": -2.9, "PBEsol": -56.7, "LDA": -31.6, "HSE06": -82.2, "methods_agree_on_the_sign": "yes"}, "the α-PbO₂-type phase's energy over the rutile one's, in meV per formula unit": {"r²SCAN+rVV10": -11.6, "PBEsol": -15.3, "LDA": -43.6, "HSE06": 25.9, "methods_agree_on_the_sign": "no"}, "changes": {"from": "rutile TiO₂, stress-free", "the anatase phase's energy over the rutile one's, in meV per formula unit": {"r²SCAN+rVV10": 1.4, "PBEsol": 6.1, "LDA": 3.0, "HSE06": 9.1, "methods_agree_on_the_sign": "too close to tell"}, "the α-PbO₂-type phase's energy over the rutile one's, in meV per formula unit": {"r²SCAN+rVV10": 15.0, "PBEsol": 7.1, "LDA": -15.1, "HSE06": 32.1, "methods_agree_on_the_sign": "no"}}, "each_phase_in_r²SCAN+rVV10": {"rutile": {"space_group": "P1", "a_b_c_A": [4.624, 4.612, 2.939], "volume_per_formula_unit_A3": 31.33, "mean_bond_A_and_coordination": {"Ti": [1.94, 5.6], "P": [1.557, 4.0], "Ga": [1.98, 5.8]}, "framework's_bonds": {"ideal": 96, "lost": 3, "new": 0}, "largest_shift_from_an_ideal_site_A": 0.62, "HSE06_gap_eV": 3.56}, "anatase": {"space_group": "P1", "a_b_c_A": [3.805, 3.724, 9.626], "volume_per_formula_unit_A3": 34.1, "mean_bond_A_and_coordination": {"Ti": [1.938, 5.8], "Ga": [1.933, 4.8], "P": [1.55, 4.0]}, "framework's_bonds": {"ideal": 96, "lost": 3, "new": 0}, "largest_shift_from_an_ideal_site_A": 0.61, "HSE06_gap_eV": 3.66}, "α-PbO₂-type": {"space_group": "P1", "a_b_c_A": [4.506, 5.462, 4.843], "volume_per_formula_unit_A3": 29.8, "mean_bond_A_and_coordination": {"Ti": [1.939, 5.6], "P": [1.718, 5.7], "Ga": [1.938, 5.1]}, "framework's_bonds": {"ideal": 96, "lost": 0, "new": 0}, "largest_shift_from_an_ideal_site_A": 0.29, "HSE06_gap_eV": 4.07}}, "run_times": ["a search with the learned potential PET-MAD, 3 runs (48 atoms): 137 to 328 s each on 16 vCPUs (AMD EPYC, Intel Xeon).", "a search with the learned potential PET-MAD, 3 runs (48 atoms): 225 to 339 s each on 32 vCPUs (AMD EPYC, Intel Xeon).", "PBEsol relaxation in VASP, 18 runs (48 atoms): 110 to 1,243 s each on 32 vCPUs (AMD EPYC, Intel Xeon).", "PBEsol forces on displaced atoms in VASP, 35 runs (48 atoms): 1,132 to 2,769 s each on 32 vCPUs (AMD EPYC, Intel Xeon).", "r²SCAN+rVV10 relaxation in VASP, 5 runs (48 atoms): 642 to 2,860 s each on 32 vCPUs (AMD EPYC, Intel Xeon).", "PBEsol permittivity and Born charges by perturbation theory in VASP, 3 runs (48 atoms): 2,308 to 4,049 s each on 32 vCPUs (AMD EPYC, Intel Xeon).", "r²SCAN+rVV10 forces on displaced atoms in VASP, 19 runs (48 atoms): 777 to 1,972 s each on 32 vCPUs (AMD EPYC, Intel Xeon).", "r²SCAN+rVV10 forces on a crystal that slides across the grid in VASP, 4 runs (48 atoms): 1,870 to 3,413 s each on 16 vCPUs (AMD EPYC, Intel Xeon).", "r²SCAN+rVV10 relaxation under constant forces in VASP, 5 runs (48 atoms): 1,003 to 2,943 s each on 32 vCPUs (AMD EPYC, Intel Xeon).", "r²SCAN+rVV10 levels on a fine mesh in VASP (48 atoms): 1,447 s on 32 vCPUs (AMD EPYC).", "PBEsol relaxation under constant forces in VASP, 3 runs (48 atoms): 728 to 1,312 s each on 32 vCPUs (AMD EPYC).", "PBEsol levels on a fine mesh in VASP, 4 runs (48 atoms): 888 to 1,061 s each on 32 vCPUs (AMD EPYC).", "LDA relaxation in VASP, 3 runs (48 atoms): 188 to 645 s each on 32 vCPUs (AMD EPYC, Intel Xeon).", "LDA forces on displaced atoms in VASP, 10 runs (48 atoms): 241 to 2,048 s each on 32 vCPUs (AMD EPYC, Intel Xeon).", "LDA permittivity and Born charges by perturbation theory in VASP (48 atoms): 2,708 s on 32 vCPUs (AMD EPYC).", "LDA relaxation under constant forces in VASP, 2 runs (48 atoms): 696 to 1,004 s each on 32 vCPUs (AMD EPYC).", "LDA levels on a fine mesh in VASP (48 atoms): 861 s on 32 vCPUs (AMD EPYC).", "HSE06 single point in VASP, 3 runs (48 atoms): 1,320 to 2,343 s each on 32 vCPUs (AMD EPYC, Intel Xeon).", "dielectric-dependent hybrid single point in VASP (48 atoms): 1,219 s on 32 vCPUs (AMD EPYC)."]}